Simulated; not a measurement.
{"formula": "Sr2In2O5", "space_group": "C2/m", "property": "point defect", "of": {"defect": "In on Sr's site"}, "method": {"name": "DD-RSH-CAM supercell at one k-point, with the atoms held where r²SCAN left them after a search in PBEsol, and corrected for its size", "program": "VASP 6.6.1, with our DFT code for the band gap and the permittivities, and pydefect 0.10.1 for the correction"}, "notes": ["Charges from +1 to −1 were calculated, in a supercell of 72 atoms whose images lie 10.6 Å apart. There, at one mean-value k-point, away from Γ, VASP relaxed eleven defect structures with PBEsol, and then, with r²SCAN, the best at each charge that the defect held. A relaxation stops, often at its first step in the second functional, once it is predicted to gain under 4 meV more in the first or 8 meV in the second, and that gain is counted. One that runs out of steps may have up to 50 meV left. The size correction (after Kumagai and Oba) uses a static permittivity of 10.8 to 18.6 by axis.", "Only the nearest neighbours are listed, so longer bonds may be left out.", "In our tests on nine oxides of Zn, Cd or main-group metals, DD-RSH-CAM's gap was always wider than the measured one, by 0.7 eV on average. So this gap may be too wide, and levels may lie nearer one edge or both than is given.", "The remaining notes are on the crystal's structure and ground state.", "The gap of an oxide of Zn, Cd, In or tetravalent Sn in r²SCAN is often half the real one."], "caution": "Some of these results are doubtful; see the notes after them.", "structure": {"cell": {"a": 11.621, "b": 4.124, "c": 6.694, "beta": 123.84}, "sites": [["Sr", "4i", 0.3756, 0, 0.7252], ["In", "4i", 0.1117, 0, 0.8079], ["O", "2a", 0, 0, 0], ["O", "4i", 0.122, 0, 0.4998], ["O", "4i", 0.3497, 0, 0.0836]], "relaxed_in": "r²SCAN", "starting_structure": "a calculated one from the Alexandria database"}, "values": {"host_band_gap_eV": 4.17, "stable_charges": [1, -1], "further_charges_may_be_stable": true, "transition_levels": [{"charges": "+1/-1", "above_valence_band_eV": 3.93, "below_conduction_band_eV": 0.24}]}, "ground_state": {"method": "r²SCAN", "program": "our DFT code", "energy_above_hull_meV_per_atom": 87, "magnetic_order": "none"}, "notes_on_the_results": {"notes": ["VASP then ran DD-RSH-CAM on three of the defect's structures and on the perfect cell, with the atoms held. Those are the states that were stable in r²SCAN or might become so, and the hybrid hasn't tested any other charge. The valence-band top is the perfect cell's highest level, moved by r²SCAN's step from its k-point to the true top, and the gap of 4.2 eV is DD-RSH-CAM's by our DFT code. DD-RSH-CAM's share of exact exchange falls from 100% at short range to 25% at long range, which is the inverse of the crystal's electronic permittivity, and is half way between at 0.3 Å.", "As the Fermi level rises through the gap, the defect's charge goes from +1 to −1. (+1/−1) lies 3.93 eV above the valence-band top and 0.24 eV below the conduction-band bottom. It takes more than one electron at once (negative U), and there the charge 0 lies 0.22 eV higher by a hydrogen-like estimate.", "Counting from the valence-band top, the study from r²SCAN's energies, in HSE06's gap of 3.0 eV, has (+1/0) at 2.90 eV. That puts (+1/0) 0.13 eV below HSE06's conduction-band bottom. That study's energy at a charge of 0 isn't plain r²SCAN's, whose self-interaction tends to spread a carrier. The trapped electron's energy is taken from its orbital, as calculated in the same structure without that carrier. Not all of that study's levels are settled.", "At a charge of +1, it has 7 O at 2.10 to 2.57 Å, where Sr had 7 O at 2.45 to 2.70 Å. At a charge of −1, it has 7 O at 2.44 to 2.97 Å, where Sr had 7 O at 2.45 to 2.70 Å.", "No starting structure put a second electron into the first one's distortion, so a state with two may lie lower than any here, which would deepen its level or add one.", "A charge of 0 came out stable in r²SCAN, and here its energy is only an estimate, so the level that skips it may be false.", "The remaining notes are on the crystal's structure and ground state.", "Another structure of this formula, a measured one (COD 2002271) in space group Ima2, lies 41 meV per atom below the crystal."], "on_the_method": {"known_error": "This sort of defect wasn't checked systematically, but donors' levels deeper than 0.1 eV were 0.4 eV from measured ones on average, and anion vacancies' 0.2 eV."}}, "run_times": {"this_property": ["Our DFT code, r²SCAN DFPT permittivity and Born charges with their ground state (9 atoms, 120 k-points, further k-points of its own for the field's response): 19 s on 16 vCPUs (AMD EPYC).", "Our DFT code, RPA@r²SCAN dielectric matrix at one q-point with its ground state (9 atoms, 4 k-points, 1,196 empty bands, 150 eV screening cutoff): 9 s on 16 vCPUs (AMD EPYC).", "Our DFT code, DD-RSH-CAM single point (9 atoms, 72 k-points): 21 s on 16 vCPUs (AMD EPYC).", "Our DFT code, DD-RSH-CAM's screened stand-in single point with band energies (9 atoms, 72 k-points, bands at 3 k-points): 42 s on 16 vCPUs (AMD EPYC).", "Our DFT code, r²SCAN single point (9 atoms, 72 k-points): 4 s on 4 vCPUs (AMD EPYC).", "Our DFT code, HSE06 single point with band energies (9 atoms, 72 k-points, bands at 3 k-points): 80 s on 16 vCPUs (Intel Xeon).", "Our DFT code, r²SCAN single point with band energies (9 atoms, 135 k-points, bands at 4 k-points): 4 s on 4 vCPUs (AMD EPYC).", "Our DFT code, r²SCAN DFPT Γ-point phonons, permittivity and Born charges with their ground state (9 atoms, 120 k-points, further k-points of its own for the field's response): 32 s on 16 vCPUs (AMD EPYC).", "pydefect, finite-size charge corrections, 15 runs: 2 to 3 s each on 4 vCPUs (AMD EPYC), summing to 31 s.", "Its runs, timed or not, include those on the perfect crystal, and the semilocal search for the defect's structures."]}}